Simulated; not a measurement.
{"formula": "CaLa3Zn2", "space_group": "Pmc2_1", "property": "optical response and colour of a metal", "method": {"name": "r²SCAN", "program": "dft", "known_error": "In our tests on 21 metals, its reflectance near 633 nm missed the measured one by 4 percentage points in the median, but by 19 to 28 in copper, TiN and AuAl₂, and in an earlier test by 38 in VN."}, "notes": ["The spectrum is that of independent particles, without local fields or spin–orbit coupling. The free electrons' damping isn't calculated, but taken as 0.1 eV. The transitions between bands are smeared by 0.1 eV, and their lifetimes, which would smooth peaks and dips, are left out.", "A reflectance is a flat surface's at normal incidence, and the colour is that of its mirror reflection in daylight. They and ε are means over polarisations. The film is free-standing and has that mean ε, and the sunlight is AM1.5G. The sphere is far smaller than the wavelength, and a value for a range is a mean over photon energy.", "r²SCAN misplaces the f levels of La, so the transitions from or to them are unreliable.", "The lowest plasmon is taken as the first energy at which ε₁ rises through zero with an ε₂ under 2, or under 5 if that zero is sharp. The strongest peak of energy loss can lie far higher. Over 8 eV ε₁ often grazes zero, so the plasmon can be many eV wide, and another zero could have counted. Its energy hasn't been tested against measurement."], "values": {"unscreened_plasma_energy_of_free_electrons_eV": 2.15, "least_unscreened_plasma_energy_over_polarisations_eV": 1.93, "polarisation_of_plasmon_and_onset": "along c", "lowest_plasmon_eV": 11.06, "interband_onset_eV": null, "reflectance_percent": {"450 nm": 61, "550 nm": 64, "633 nm": 64, "650 nm": 63}, "permittivity_at_633_nm": {"ε1": -8.7, "ε2": 22}, "interband_ε2": {"0.5 eV": 62, "0.75 eV": 49, "1 eV": 43, "1.25 eV": 36, "1.5 eV": 30, "2 eV": 21, "3 eV": 7.7, "5 eV": 4.9}, "plasmonic_quality_−ε1/ε2_at_633_nm": 0.39, "colour_CIELAB": {"L*": 84, "a*": -1, "b*": 3, "C*": 3}, "sunlight_absorbed_by_an_opaque_piece_percent": 37, "daylight_through_a_10_nm_film_percent": 24, "width_of_hyperbolic_range_eV": 0.0, "absorption_of_a_small_sphere_in_water_um2_per_um3": {"400 to 700 nm": 20, "700 to 1350 nm": 4.4}, "mean_interband_ε2_from_800_to_2500_nm": 43}, "structure": {"cell": {"a": 5.276, "b": 9.557, "c": 7.086}, "sites": [["Ca", "2a", 0, 0.057, 0], ["La", "2a", 0, 0.3324, 0.342], ["La", "2b", 0.5, 0.1645, 0.6866], ["La", "2b", 0.5, 0.4352, 0.0153], ["Zn", "2a", 0, 0.345, 0.7753], ["Zn", "2b", 0.5, 0.1515, 0.2464]], "relaxed_in": "r²SCAN", "starting_structure": "a calculated one from the Alexandria database"}, "ground_state": {"method": "r²SCAN", "program": "dft", "energy_above_hull_meV_per_atom": 13, "magnetic_order": "none"}, "notes_on_the_results": {"notes": ["The free electrons' plasma energy is 2.15 eV (1.9 along a, 1.9 along b and 2.5 along c). The plasmon is given for light polarised along c, where the crystal conducts best. That polarisation's ε₁ first rises through zero at 0.30 eV, but with an ε₂ of 97 that is too damped to count as a plasmon. The lowest zero that is sharp, or has little loss, is the plasmon at 11.06 eV.", "Up to 8 eV, the mean ε₂ of the transitions between bands has a local peak of 3.5 at 6.6 eV. For light polarised along c, the ε₂ of the transitions between bands is already over 1 at 0.3 eV, the lowest energy that is looked at, so no onset is given. A clear window, in which it stays under 1 just above the plasmon, is looked for only where the plasmon lies under 5 eV.", "At 633 nm, depending on the polarisation, it reflects 63% along a, 66% along b and 63% along c, a contrast of 3 points.", "The absorption of a small sphere of it in water has no strong, clear peak between 0.5 and 5 eV, but rises to 105 μm² per μm³ by 5 eV. The sphere's plasmon needs ε₁ near −3.5 and a small ε₂.", "From 0.95 eV to 1.44 eV, ε₁ is negative for one polarisation and positive for another, and that is the widest of several such stretches. But to count as hyperbolic it has to be larger in size than ε₂ in both, and no such range is 0.05 eV wide. Within that stretch it comes nearest at 1.18 eV, where ε is 3.1 + 35i along a, −3.3 + 42i along b and −3.6 + 38i along c."]}, "run_times": {"this_property": ["r²SCAN single point with independent-particle optics (12 atoms, 168 k-points, 84-point k-mesh for the optics, 247 bands, k·p interpolation between the k-points): 3.1 min on 4 vCPUs (AMD EPYC)."]}}